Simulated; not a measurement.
{"formula": "Ba4Nb2WO12", "space_group": "R3m", "property": "electric field gradients and quadrupole couplings", "method": {"name": "r²SCAN", "program": "dft", "known_error": "In our tests on 74 crystals, 83 quadrupole couplings of various elements lay typically 10% from the measured ones, and within 25% four times in five, though small ones can be far off."}, "notes": ["The gradients are for atoms at rest. Vzz is the tensor's principal value of largest size. A coupling is the size of eQVzz/h, for the isotope's tabulated quadrupole moment Q (Stone, IAEA, INDC(NDS)-0833, 2021). A site's number counts its element's sites in the structure's order.", "Spin–orbit coupling is left out, which can move the gradients at and beside W. In our tests it moved some heavy elements' by next to nothing, and Bi's in Bi₂Se₃ by over half.", "We haven't compared a gradient at W with measurement, so the known error doesn't cover it.", "The remaining notes are on the crystal's structure and ground state.", "In a wide-gap oxide of Ti, V, Nb, Ta, Mo or W, the gap in r²SCAN is typically 0 to 15% below the measured edge of absorption, by our tests."], "structure": {"cell": {"a": 5.785, "c": 28.143}, "sites": [["Ba", "3a", 0, 0, 0], ["Ba", "3a", 0, 0, 0.1532], ["Ba", "3a", 0, 0, 0.4232], ["Ba", "3a", 0, 0, 0.5792], ["Nb", "3a", 0, 0, 0.2898], ["Nb", "3a", 0, 0, 0.7127], ["W", "3a", 0, 0, 0.8678], ["O", "9b", 0.1631, 0.8369, 0.3277], ["O", "9b", 0.1637, 0.8363, 0.7428], ["O", "9b", 0.1645, 0.8355, 0.9141], ["O", "9b", 0.1753, 0.8247, 0.503]], "relaxed_in": "r²SCAN", "starting_structure": "a calculated one from the Materials Project"}, "values": {"sites": {"Ba1": {"Vzz_1e21_V_per_m2": -4.65, "asymmetry": 0.0, "isotope": "137Ba", "quadrupole_coupling_size_MHz": 26.5, "highest_NQR_line_MHz": 13.3}, "Ba2": {"Vzz_1e21_V_per_m2": -3.21, "asymmetry": 0.0, "isotope": "137Ba", "quadrupole_coupling_size_MHz": 18.3, "highest_NQR_line_MHz": 9.17}, "Ba3": {"Vzz_1e21_V_per_m2": 3.69, "asymmetry": 0.0, "isotope": "137Ba", "quadrupole_coupling_size_MHz": 21.1, "highest_NQR_line_MHz": 10.5}, "Ba4": {"Vzz_1e21_V_per_m2": -2.16, "asymmetry": 0.0, "isotope": "137Ba", "quadrupole_coupling_size_MHz": 12.3, "highest_NQR_line_MHz": 6.16}, "Nb1": {"Vzz_1e21_V_per_m2": 2.58, "asymmetry": 0.0, "Vzz_axis": "along c", "isotope": "93Nb", "quadrupole_coupling_size_MHz": 20.0, "highest_NQR_line_MHz": 3.33}, "Nb2": {"Vzz_1e21_V_per_m2": 6.09, "asymmetry": 0.0, "Vzz_axis": "along c", "isotope": "93Nb", "quadrupole_coupling_size_MHz": 47.1, "highest_NQR_line_MHz": 7.86}, "W": {"Vzz_1e21_V_per_m2": 14.0, "asymmetry": 0.0}, "O1": {"Vzz_1e21_V_per_m2": 1.64, "asymmetry": 0.33, "isotope": "17O", "quadrupole_coupling_size_MHz": 1.01, "highest_NQR_line_MHz": 0.298}, "O2": {"Vzz_1e21_V_per_m2": -2.1, "asymmetry": 0.16, "isotope": "17O", "quadrupole_coupling_size_MHz": 1.3, "highest_NQR_line_MHz": 0.387}, "O3": {"Vzz_1e21_V_per_m2": 3.69, "asymmetry": 0.06, "isotope": "17O", "quadrupole_coupling_size_MHz": 2.28, "highest_NQR_line_MHz": 0.685}, "O4": {"Vzz_1e21_V_per_m2": -1.42, "asymmetry": 0.38, "isotope": "17O", "quadrupole_coupling_size_MHz": 0.881, "highest_NQR_line_MHz": 0.258}}}, "ground_state": {"method": "r²SCAN", "program": "dft", "energy_above_hull_meV_per_atom": 0, "magnetic_order": "none"}, "notes_on_the_results": {"notes": ["By Löwdin's projections, Nb1's d orbitals hold 3.07 electrons, and dxy + dx²−y² − (dxz + dyz)/2 − dz² is +0.02, with z along the axis of Vzz; Nb2's d orbitals hold 3.14 electrons, and dxy + dx²−y² − (dxz + dyz)/2 − dz² is +0.10, with z along the axis of Vzz. These counts move charge from anions to cations, so they compare only between sites with like neighbours, and to about 0.03 electron. A positive imbalance makes Vzz more positive, but uneven p orbitals, which aren't counted, often outweigh it."]}, "run_times": {"this_property": ["r²SCAN single point with electric field gradients (19 atoms, 196 k-points): 24 s on 4 vCPUs (AMD EPYC).", "r²SCAN single point (19 atoms, 196 k-points): 37 s on 4 vCPUs (AMD EPYC).", "Together these used 4.1 vCPU-minutes."]}}